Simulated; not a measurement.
{"formula": "Sc2CrGaC", "space_group": "P4/mmm", "property": "magnetocrystalline anisotropy and orbital moments", "method": {"name": "r²SCAN with spin–orbit coupling, in the projected form, by second variation, summed by tetrahedra", "program": "dft", "known_error": "On 20 ferromagnetic metals in our tests, given their measured structures and orders, it had the measured easy direction for 16 and the anisotropy constant within a factor of two for 10, but another order can reverse its sign. r²SCAN has no unique form for spins that can tilt. On 60 random magnets with small cells, in the DFT code but with smearing, older PAW data and coarser k-meshes, the spin–orbit part in its multicollinear form, which we trust less, differed from the projected form's by a median of 21%, and had the other sign for 6. In the projected form, second variation came within 10% of self-consistent runs for 56 of the 58 of those that had both."}, "notes": ["In the calculated order, spins are opposed in all of the Cr–Cr pairs at 4.02 Å and in none at 4.46 Å. The real crystal's pattern can be another.", "The anisotropy is for 0 K, and includes the dipolar energy. We haven't tested the orbital moments against measurements.", "The remaining notes are on the crystal's structure and ground state.", "r²SCAN puts the magnetic metals Cr, Fe and Co too low in energy beside many of their compounds, so one that has been made can seem unstable, most of all where that element is among its competing phases.", "r²SCAN can give a metal moments that are too large, or that the real one lacks, and can choose the wrong order."], "values": {"anisotropy_constant_MJ_per_m3": -0.34, "anisotropy_energy_meV_per_magnetic_atom": -0.17, "easy_plane_at_right_angles_to": "c", "direction_is_clear_of_the_k_point_error": true, "orbital_moments_μB": {"spins along c": {"Cr": -0.017}, "spins along a": {"Cr": -0.018}}}, "structure": {"cell": {"a": 4.458, "c": 4.021}, "sites": [["Sc", "2e", 0, 0.5, 0.5], ["Cr", "1a", 0, 0, 0], ["Ga", "1c", 0.5, 0.5, 0], ["C", "1b", 0, 0, 0.5]], "relaxed_in": "r²SCAN", "starting_structure": "a calculated one from the Alexandria database"}, "ground_state": {"method": "r²SCAN", "program": "dft", "energy_above_hull_meV_per_atom": 45, "magnetic_order": "antiferromagnetic"}, "notes_on_the_results": {"notes": ["Spin–orbit coupling is added to the collinear state by second variation. In r²SCAN the spin moments within atomic spheres are Cr ±2.44, Ga ±0.09 μB.", "The spins lie in the plane at right angles to c. Along c they cost 0.171 meV per magnetic atom more, so K = −0.343 MJ/m³, to within about 0.008 from the k-points and how they are summed.", "In meV per magnetic atom, the energy along a less that along c is made of −0.139 from spin–orbit coupling in second variation with smearing, +0.003 from removing the smearing and −0.035 from the dipolar fields between the atoms (without a sample's shape). Half the change in each element's spin–orbit energy is Sc +0.014, Cr −0.114, Ga −0.042, C +0.002. That splits what two elements cause together equally between them, and would add up to the first part if second order were exact.", "Orbital moments are means over a site's atoms, projected on orthogonalised (Löwdin) atomic orbitals, in second variation, and positive where parallel to the atom's spin.", "The dipolar part is summed over the spin density of the run without spin–orbit coupling. It leaves out each atom's field on itself, taking an atom to be all the points that lie nearest to it. With touching spheres as the atoms, it would be −0.061 meV per magnetic atom, in place of −0.035.", "In its projected form, r²SCAN sees the spin density only along the direction that is being tested, so a tilt of the spins away from that direction has no exchange field.", "The finest k-mesh has 1,728 points. The directions' energies are summed on it by tetrahedra, which have no smearing but converge more slowly with the k-mesh. The density, the spin and orbital moments and the elements' shares have a Gaussian smearing of 0.1 eV. The PAW data and the cutoff, of 528 eV, are the defaults of the DFT code."]}, "run_times": {"this_property": ["r²SCAN single point (10 atoms, 216 k-points, spin-polarised): 33 s on 4 vCPUs (Intel Xeon).", "NumPy and SciPy, dipolar sum over the spin density: 11 s on 4 vCPUs (Intel Xeon).", "r²SCAN single point with force-theorem magnetic anisotropy, continued from the converged state (10 atoms, 216 k-points, 1,728-point k-mesh for the non-self-consistent bands, spin-polarised): 3.6 min on 4 vCPUs (Intel Xeon).", "Together these used 17 vCPU-minutes."]}}